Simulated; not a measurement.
{"formula": "Y5Pd2Te2", "space_group": "Cmce", "property": "orbital make-up of the electronic states", "method": {"name": "r²SCAN+rVV10, with Löwdin's projections of the states", "program": "our DFT code", "known_error": "In our tests on 61 crystals, our DFT code and VASP agreed within 0.05 eV on a centre and 1 point on a share nine times in ten, but another choice of orbitals often changes a share by 10 to 60% of itself, and typically moves a centre by 0.1 eV, or by 0.3 for an early metal's d and 0.7 for a metal's p."}, "notes": ["Our DFT code projects the states on free atoms' orbitals, made orthogonal by Löwdin's method, and our own script averages over energy, so counts and shares are approximate.", "A shell's centre is the mean energy of the middle 80% of its filled states, over all its element's atoms, and its marks are the means around their 10% and 90% points. Its count includes its share of the bonds, so a formally empty shell has one too.", "Energies are from the Fermi level, and states are counted down to −12 eV, or −17 for Y 4d, Te 5s and Te 5p. A shell may have gaps between its marks, so its centre is a mean and needn't be a level. Weight in a distant band can pull a mark far out, and the centre too.", "Densities of states are of both spins, and are converged to about 5%, except beside narrow peaks and in dips. Those at the Fermi level are averaged over about 0.1 eV, so beside a steep edge they take in its tail.", "The rest of the states lies in shells that aren't named, such as most elements' outer s, or in no orbital, as between the atoms. Most metals' empty p shells aren't projected on, so their neighbours' counts and shares take in part of that weight.", "The d shell of Y is wide enough to take in part of the neighbours' states, so its weight in the filled states and at the Fermi level can be too high.", "These states are calculated without spin–orbit coupling, which would split Te 5p."], "caution": "The crystal's structure or ground state is in some doubt; see the notes after the results.", "values": {"filled_shells": {"Y 4d": {"electrons_per_atom": 2.0, "centre_eV": -2.24, "lower_mark_eV": -5.6, "upper_mark_eV": -0.2}, "Pd 4d": {"electrons_per_atom": 9.2, "centre_eV": -3.54, "lower_mark_eV": -4.1, "upper_mark_eV": -2.9}, "Te 5s": {"electrons_per_atom": 1.7, "centre_eV": -12.44, "lower_mark_eV": -12.7, "upper_mark_eV": -11.4}, "Te 5p": {"electrons_per_atom": 4.5, "centre_eV": -4.13, "lower_mark_eV": -5.3, "upper_mark_eV": -2.6}}, "states_at_the_fermi_level_per_eV_per_atom": 0.84, "mean_states_per_eV_per_atom_in_ranges_from_the_fermi_level": {"−1.5 to 0 eV": 0.52, "−0.3 to 0 eV": 0.86, "0 to 0.3 eV": 0.84, "0 to 1.5 eV": 0.89}, "shares_at_the_fermi_level_percent": {"Y 4d": 76, "Pd 4d": 3, "Te 5p": 2, "the rest": 18}, "states_at_the_fermi_level_per_eV_per_atom_of_its_element": {"Y 4d": 1.15, "Pd 4d": 0.13, "Te 5s": 0.018, "Te 5p": 0.091}}, "structure": {"cell": {"a": 15.567, "b": 7.802, "c": 7.744}, "sites": [["Y", "4a", 0, 0, 0], ["Y", "16g", 0.1228, 0.1603, 0.3415], ["Pd", "8f", 0, 0.1363, 0.6349], ["Te", "8d", 0.2068, 0, 0]], "relaxed_in": "r²SCAN+rVV10", "starting_structure": "a calculated one from the Alexandria database"}, "ground_state": {"method": "r²SCAN+rVV10", "program": "our DFT code", "energy_above_hull_meV_per_atom": 21, "magnetic_order": "none", "kind_of_order_is_decided_in_this_method": false}, "notes_on_the_results": {"notes": ["Within 1.5 eV of the Fermi level the density of states, per eV and atom and averaged over about 0.1 eV, is highest (1.22) at +1.10 eV. Unaveraged, it is under 0.002, as in a gap or a very light band, from about −1.92 to −1.42 eV.", "The remaining notes are on the crystal's structure and ground state.", "The magnetic order is undecided, since the lowest states are too close to rank with confidence."]}, "run_times": {"this_property": ["Our DFT code, r²SCAN+rVV10 single point with density of states (18 atoms, 5×5×5 k-mesh, 900-point k-mesh for the density of states): 77 s on 16 vCPUs (AMD EPYC)."]}}